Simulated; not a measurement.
{"what": "The least recoil energy that knocks H off a surface, as in sputtering and in the ion step of plasma atomic layer etching", "surface": "Si(111), with one CH₃ on each top Si atom", "kick": "It's given to the H atom, along the outward normal.", "series": "Other records change the material, its ending, the modifier, its coverage, the kicked atoms or the angle.", "method": "Born–Oppenheimer molecular dynamics in plane-wave PAW DFT, with r²SCAN in VASP, a cutoff of 400 eV and no dipole correction. It has a shifted 2×2 mesh, Gaussian smearing of 0.08 eV, whose free energy it follows, and the PAW files C, H and Si.", "search": "The kicked atoms are given one common velocity, and the rest start still, at 0 K. Velocity Verlet moves them on VASP's forces, with no thermostat and a time step that keeps each move under about 0.1 Å. As bonds stretch, the electrons are solved again from spin-polarised starts, and a lower state is taken. A trial near the threshold then goes back to about where that state became the lower. The energy that it still gains is added to the outward motion of the kicked atoms and their ligands. A trial ends once the leading atom has turned back, or has come clear, with whatever it carries, by 2.5 Å more than the covalent radii's sum and at least 4 Å, or by 0.8 Å less once it's over the whole slab and pulled by under 0.2 eV/Å. One that does neither in 1.6 ps or 700 steps, or that nears the slab's next image, counts as not leaving. One that is clear counts as leaving if it has energy to spare. That is its kinetic energy along the normal, less the binding that remains and the numerical drift of the total energy, of which a hot molecule, or one with atoms that weren't kicked, is charged only its rise's share. The binding comes from the slab and the fragment calculated apart, each neutral and as it stands. Kicks are tried until one that takes it off and one that doesn't lie within 6%. That assumes that a stronger kick never does less, which can fail where the atom runs into others or can take them with it. Where that seemed likely, a weaker kick was tried too.", "limits": "This is one site and one direction, and counts only the first flight. What leaves is taken to be neutral, and the electrons stay in their lowest state that was found. Their total spin is free to change, which a real flight may be too quick for, and would then cost more. There are no vibrations, which would spread the threshold, and no spin–orbit coupling, which would lower it for a heavy open-shell atom. It isn't the ion energy at which sputtering begins, since an ion passes on only part of its energy, and that has to be turned outwards.", "check_against_measurements": "Three thresholds in r²SCAN were checked against electron-beam damage. A threshold's largest part is the energy to free an atom, which was checked by 24 elements' cohesive energies, without zero-point or spin–orbit terms. In r²SCAN those are a mean of 0.36 eV (6%) off, and the differences between elements 0.51 eV (25%), of which 94% have the right sign. The three thresholds meet the marks that were set beforehand, but those differences miss theirs, of 20%, so a comparison between elemental solids is rough. Its bonds to other elements weren't checked.", "slab": "C₉H₃₆Si₅₄, over 115 Å². The slab was cut from the bulk crystal, with 3 bilayers and an H-capped back. The lowest bilayer and its H are held. Its lattice is r²SCAN+rVV10's, from our DFT code. Its free atoms were relaxed in r²SCAN in VASP, to a largest force of 0.01 eV/Å.", "threshold_in_r²SCAN": {"eV": 5.13, "between_eV": [4.997, 5.272], "found": "as the middle of those two kicks, to within 2.7%", "the_H_leaves_just_above_it_as": "H", "ratio_to_the_frozen_removal_energy": 1.11}, "the_kicked_atoms": {"about": "In r²SCAN, before the kick. Bonds are judged by distance, up to 1.25 times the covalent radii's sum, but none is counted between a compound's cations, and only one for an H on a non-metal. Bader's charges scatter by about 0.1 e between like atoms, and divide a bond between the host's own atoms unreliably.", "kicked_mass_Da": 1.0, "depth_of_the_H_under_the_highest_atom_Å": 0.0, "bonds_to_the_rest_Å": {"H–C": [1.09]}, "Bader_charges_e": {"the_kicked_H": 0.02, "mean_of_the_atoms_that_hold_it": {"C": -0.71}}, "the_slab's_gap_on_these_k_points_eV": 1.42}, "frozen_removal_energy": {"about": "The energy to take the kicked atoms far away with every atom frozen, theirs and the slab's, as single points on the r²SCAN structure. The slab and the free atoms are each neutral, and each the lowest that a few starting spins led to. The other methods start from r²SCAN's electronic states, and only rVV10 has long-range dispersion. Nothing relaxes, so it's more than a desorption energy.", "eV": {"r²SCAN": 4.62, "r²SCAN+rVV10": 4.64, "PBEsol": 4.82, "RPBE": 4.52, "HSE06": 4.71}, "the_methods": "agree that it costs energy", "spread_eV": 0.3, "spread_%_of_r²SCAN's": 6.4, "moments_in_r²SCAN_μB": {"free H": 1, "the slab that is left": 1.0}}, "trials_in_r²SCAN": [{"kick_eV": 4.997, "outcome": "the H turned back", "after_fs": 18, "steps_calculated": 32, "highest_rise_Å": 1.78, "gained_by_changes_of_spin_state_eV": 0.03, "drift_of_the_total_energy_%_of_the_kick": 0.2}, {"kick_eV": 5.272, "outcome": "H leaves", "after_fs": 38, "steps_calculated": 51, "highest_rise_Å": 2.93, "kinetic_energy_along_the_normal_eV": 0.07, "binding_that_remains_eV": 0.02, "spare_eV": 0.04, "gained_by_changes_of_spin_state_eV": 0.01, "drift_of_the_total_energy_%_of_the_kick": 0.0}, {"kick_eV": 5.562, "outcome": "H leaves", "after_fs": 28, "steps_calculated": 49, "highest_rise_Å": 3.43, "kinetic_energy_along_the_normal_eV": 0.31, "binding_that_remains_eV": 0.01, "spare_eV": 0.3, "gained_by_changes_of_spin_state_eV": 0.02, "drift_of_the_total_energy_%_of_the_kick": 0.0}, {"kick_eV": 6.772, "outcome": "H leaves", "after_fs": 14, "steps_calculated": 36, "highest_rise_Å": 3.08, "kinetic_energy_along_the_normal_eV": 1.63, "binding_that_remains_eV": 0.02, "spare_eV": 1.6, "gained_by_changes_of_spin_state_eV": 0.18, "drift_of_the_total_energy_%_of_the_kick": 0.0}], "the_slowest_flight_that_left": {"about": "In r²SCAN, after the kick of 5.272 eV. The rise, the kinetic energy and the pull are along the normal, for the centre of mass of the kicked atoms with any ligands that hung on them, less any that have broken away. Their moment is that within the PAW spheres, which hold only part of it.", "columns": ["fs", "rise_Å", "kinetic_energy_eV", "the_cell's_potential_energy_eV", "pull_back_eV_per_Å", "moment_μB"], "rows": [[1.75, 0.54, 4.25, 0.97, 3.44, 0.0], [3.84, 1.05, 2.28, 2.71, 3.77, 0.0], [6.77, 1.53, 0.79, 4.0, 2.05, 0.24], [13.08, 2.03, 0.13, 4.73, 0.67, 0.34], [27.53, 2.53, 0.07, 4.53, -0.06, 0.38]], "hardest_pull_eV_per_Å": 3.91, "at_a_rise_of_Å": 0.88, "as_H_comes_clear": {"angle_from_the_normal_deg": 58, "kinetic_energy_of_its_sideways_motion_eV": 0.16, "kinetic_energy_of_the_slab_eV": 0.26, "largest_move_of_an_atom_of_the_slab_Å": 0.65}}, "least_energy_of_a_particle_that_could_give_the_kick": {"about": "By the kinematics of one elastic head-on collision, from the r²SCAN threshold. They hold only for one direct hit from behind the atom, as by an electron that has crossed a thin foil, and aren't thresholds for a plasma's ions.", "an_ion_eV": {"He": 7.99, "Ne": 28.3, "Ar": 53.5, "Kr": 109.0, "Xe": 170.0}, "an_electron_keV": 2.36}, "tests_of_the_method": {"The frozen removal energy in r²SCAN on a Γ-centred 3×3 mesh": {"eV": 4.62, "difference_eV": 0.0, "difference_%": 0.0}}, "structure": {"about": "In Å, with atoms counted from 0.", "cell": [[11.531, 0.0, 0.0], [-5.766, 9.986, 0.0], [0.0, 0.0, 24.9]], "symbols": ["Si", "Si", "Si", "Si", "Si", "Si", "Si", "Si", "Si", "Si", "Si", "Si", "Si", "Si", "Si", "Si", "Si", "Si", "Si", "Si", "Si", "Si", "Si", "Si", "Si", "Si", "Si", "Si", "Si", "Si", "Si", "Si", "Si", "Si", "Si", "Si", "Si", "Si", "Si", "Si", "Si", "Si", "Si", "Si", "Si", "Si", "Si", "Si", "Si", "Si", "Si", "Si", "Si", "Si", "H", "H", "H", "H", "H", "H", "H", "H", "H", "C", "H", "H", "H", "C", "H", "H", "H", "C", "H", "H", "H", "C", "H", "H", "H", "C", "H", "H", "H", "C", "H", "H", "H", "C", "H", "H", "H", "C", "H", "H", "H", "C", "H", "H", "H"], "positions": [[1.922, 7.767, 3.496], [5.766, 1.11, 3.496], [3.844, 4.438, 3.496], [5.766, 7.767, 3.496], [9.609, 1.11, 3.496], [7.687, 4.438, 3.496], [-1.922, 7.767, 3.496], [1.922, 1.11, 3.496], [0.0, 4.438, 3.496], [0.0, 6.658, 4.28], [3.844, 0.0, 4.28], [1.922, 3.329, 4.28], [3.844, 6.658, 4.28], [7.687, 0.0, 4.28], [5.766, 3.329, 4.28], [-3.844, 6.658, 4.28], [0.0, 0.0, 4.28], [-1.922, 3.329, 4.28], [3.842, 6.658, 6.629], [7.685, 0.001, 6.629], [5.764, 3.33, 6.629], [7.686, 6.658, 6.629], [11.529, 0.001, 6.63], [9.607, 3.33, 6.629], [-0.002, 6.659, 6.629], [3.842, 0.001, 6.629], [1.92, 3.33, 6.629], [1.92, 5.549, 7.414], [-0.002, 8.878, 7.414], [3.842, 2.22, 7.414], [5.764, 5.549, 7.414], [3.842, 8.878, 7.414], [7.686, 2.22, 7.414], [-1.924, 5.549, 7.414], [-3.845, 8.878, 7.414], [-0.002, 2.22, 7.414], [5.762, 5.549, 9.764], [3.84, 8.877, 9.764], [7.685, 2.22, 9.764], [-1.925, 5.548, 9.764], [-3.847, 8.878, 9.764], [-0.003, 2.22, 9.764], [1.919, 5.548, 9.764], [-0.003, 8.878, 9.764], [3.84, 2.22, 9.764], [3.841, 4.439, 10.554], [1.919, 7.768, 10.555], [5.763, 1.11, 10.555], [7.685, 4.439, 10.554], [5.763, 7.768, 10.555], [9.606, 1.11, 10.555], [-0.003, 4.439, 10.555], [-1.925, 7.768, 10.554], [1.919, 1.11, 10.555], [1.919, 7.769, 2.0], [5.762, 1.111, 2.0], [3.841, 4.44, 2.0], [5.762, 7.769, 2.0], [9.606, 1.111, 2.0], [7.684, 4.44, 2.0], [-1.925, 7.769, 2.0], [1.919, 1.111, 2.0], [-0.003, 4.44, 2.0], [3.84, 4.442, 12.459], [2.827, 4.328, 12.851], [4.446, 3.623, 12.854], [4.247, 5.379, 12.849], [1.918, 7.771, 12.459], [0.904, 7.657, 12.851], [2.523, 6.952, 12.855], [2.325, 8.707, 12.85], [5.762, 1.113, 12.459], [4.749, 0.999, 12.851], [6.368, 0.294, 12.854], [6.169, 2.049, 12.85], [7.684, 4.443, 12.459], [6.67, 4.329, 12.851], [8.29, 3.624, 12.854], [8.091, 5.379, 12.849], [5.762, 7.771, 12.459], [4.748, 7.657, 12.851], [6.368, 6.951, 12.854], [6.169, 8.707, 12.85], [9.606, 1.113, 12.459], [8.592, 1.0, 12.851], [10.211, 0.294, 12.854], [10.012, 2.05, 12.85], [-0.004, 4.443, 12.459], [-1.018, 4.329, 12.851], [0.601, 3.623, 12.855], [0.402, 5.379, 12.85], [-1.926, 7.771, 12.459], [-2.94, 7.657, 12.85], [-1.321, 6.951, 12.854], [-1.519, 8.707, 12.85], [1.918, 1.113, 12.459], [0.904, 0.999, 12.851], [2.524, 0.293, 12.854], [2.325, 2.049, 12.85]], "held_atoms": [0, 1, 2, 3, 4, 5, 6, 7, 8, 9, 10, 11, 12, 13, 14, 15, 16, 17, 54, 55, 56, 57, 58, 59, 60, 61, 62], "kicked_atoms": [64], "direction_of_the_kick": [0, 0, 1], "moves_of_over_0.2_Å_by_the_end_of_the_trial_at_5.272_eV": {"Si 45": [-0.08, -0.02, 0.21], "C 63": [0.24, 0.02, 0.05], "H 64": [2.23, 0.24, 2.93], "H 65": [-0.61, -0.11, 0.14], "H 66": [-0.63, -0.05, 0.14]}}, "run_times": ["r²SCAN relaxation in VASP (99 atoms): 319 s on 32 vCPUs (AMD EPYC).", "single point in VASP (r²SCAN), 7 runs (98 to 99 atoms): 60 to 532 s each on 32 vCPUs (AMD EPYC, Intel Xeon).", "single points of a free atom or molecule in VASP, in several spin states (r²SCAN) (1 atoms): 19 s on 16 vCPUs (Intel Xeon).", "a leg of a r²SCAN trajectory in VASP, 4 runs (99 atoms): 1,656 to 3,233 s each on 32 vCPUs (Intel Xeon).", "single points in VASP (r²SCAN, r²SCAN+rVV10, PBEsol, RPBE), 2 runs (98 to 99 atoms): 133 to 400 s each on 32 vCPUs (AMD EPYC).", "single points of a free atom or molecule in VASP, in several spin states (r²SCAN, r²SCAN+rVV10, PBEsol, RPBE) (1 atoms): 44 s on 16 vCPUs (Intel Xeon).", "r²SCAN single point in VASP, with Bader's charges by critic2 (99 atoms): 153 s on 32 vCPUs (AMD EPYC).", "single points in VASP (r²SCAN, HSE06), 2 runs (98 to 99 atoms): 1,310 to 2,517 s each on 32 vCPUs (AMD EPYC).", "single points of a free atom or molecule in VASP, in several spin states (r²SCAN, HSE06) (1 atoms): 64 s on 16 vCPUs (AMD EPYC)."]}